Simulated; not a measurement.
{"formula": "Ti3Co", "space_group": "I-42m", "property": "relaxed structure and formation energy", "method": {"name": "r²SCAN", "program": "dft", "known_error": "On alloys and other crystals with few anions or none in our tests, it missed measured formation enthalpies by 0.05 eV per atom and volumes by 1.5% on average. Its competing phases and elements may have used any of our builds. Put on one zero, their energies agreed within 0.13 meV per atom in nine of ten, but about one magnetic run in fifty ended in another state."}, "notes": ["A learned potential took the relaxation's first steps, and DFT finished it. No distortion of lower symmetry was looked for, except any that an order of spins or orbitals brings, so the crystal may be unstable against one.", "The hull is built from a list of measured and predicted phases of these elements, in the same method. Most of those were relaxed by a learned potential and then loosely by DFT, which in a few left the potential's cell as it was.", "In our tests the cohesive energies of 22 transition metals missed by 0.4 eV per atom on average, and a compound carries its elements' errors in proportion.", "The states at the Fermi level are averaged over about 0.1 eV.", "A label such as Ti1 counts that element's sites, in the structure's order.", "The formation energy is relative to ω-Ti (lower in r²SCAN than its usual form) and ferromagnetic fcc Co (lower in r²SCAN than its usual form).", "r²SCAN puts the magnetic metals Cr, Fe and Co too low in energy beside many of their compounds, so one that has been made can seem unstable, most of all where that element is among its competing phases. In our tests, the formation energies of CoSb, Co₂P, Zr₂Co, HfCo₂, FeGe, FeSi and Cr₃Si lay about 0.1 to 0.2 eV per atom above measured ones, but those of Pt's alloys with Cr or Fe (CrPt₃, FePt, FePt₃ and Fe₃Pt) lay about as far below.", "r²SCAN can give a metal moments that are too large, or that the real one lacks, and can choose the wrong order."], "caution": "Some of these results are doubtful; see the notes after them.", "values": {"formation_energy_eV_per_atom": -0.121, "energy_above_hull_meV_per_atom": 83, "cohesive_energy_eV_per_atom": 4.82, "band_gap_eV": 0.0, "states_at_fermi_level_per_eV_per_atom": 1.04, "unenhanced_sommerfeld_coefficient_mJ_per_K2_per_mol_of_atoms": 2.44, "density_g_per_cm3": 5.53, "volume_Å3_per_atom": 15.19, "magnetic_order": "antiferromagnetic", "kind_of_order_is_decided_in_this_method": false, "net_moment_μB_per_formula_unit": 0.0, "dimensions_of_bonding": 3, "is_polar": false, "nearest_neighbours_Å": {"Ti–Co": 2.45}, "neighbours": {"Ti1": "4 Co (2 at 2.45 and 2 at 2.68 Å) and 11 Ti at 2.80 to 3.28 Å", "Ti2": "2 Co at 2.50 Å and 12 Ti at 2.62 to 3.28 Å", "Ti3": "4 Co (2 at 2.49 and 2 at 3.14 Å) and 11 Ti at 2.70 to 3.15 Å", "Co": "10 Ti (8 at 2.45 to 2.68 and 2 at 3.14 Å)"}, "shortest_distances_of_other_pairs_Å": {"Co–Co": 3.86}, "lowest_mixture_of_other_formulas": [{"formula": "TiCo", "space_group": "Pm-3m", "share_of_atoms": 0.5, "formation_energy_eV_per_atom": -0.408, "structure_is_from": "the Materials Project"}, {"formula": "Ti", "share_of_atoms": 0.5}], "energy_above_that_mixture_meV_per_atom": 83}, "measured": ["Measured on Ti3Co (phase not stated): band gap 0 eV (a metal, no gap)."], "structure": {"cell": {"a": 9.643, "c": 5.227}, "sites": [["Ti", "8f", 0.3547, 0, 0], ["Ti", "8i", 0.0961, 0.0961, 0.2408], ["Ti", "8i", 0.2061, 0.2061, 0.7395], ["Co", "8g", 0.2914, 0, 0.5]], "relaxed_in": "r²SCAN", "before_relaxation": {"source": "a calculated one from the Alexandria database", "space_group": "I-42m", "cell": {"a": 9.681, "c": 5.218}, "sites": [["Ti", "8f", 0.3544, 0, 0], ["Ti", "8i", 0.0958, 0.0958, 0.2389], ["Ti", "8i", 0.2062, 0.2062, 0.7437], ["Co", "8g", 0.2918, 0, 0.5]]}}, "notes_on_the_results": {"notes": ["Another structure of this formula, one built by analogy in space group Cmcm, lies 16 meV per atom below the crystal. That structure has a formation energy of −0.137 eV per atom and 15.4 Å³ per atom, and is listed with 8 atoms in its primitive cell. On its own mesh of k-points, that structure's gap is zero in r²SCAN.", "The magnetic order is undecided, since the lowest states are too close to rank with confidence.", "In its magnetic order, a distortion strains the crystal by up to 1.4% and shifts atoms by up to 0.01 Å, which is averaged out in the structure that is given."]}, "run_times": {"relaxation_and_ground_state": ["The learned potential PET-OMat, first guess at the structure, which DFT may not use (16 atoms): 10 s on 4 vCPUs (AMD EPYC).", "r²SCAN single point, 4 runs (16 atoms): from 15 s (160 k-points, light settings) to 1.8 min (192 k-points, spin-polarised, light settings) on 4 vCPUs (Intel Xeon), summing to 4.4 min.", "r²SCAN single point, 13 runs (spin-polarised): from 23 s (16 atoms, 160 k-points, light settings) to 3.4 min (32 atoms, 96 k-points, light settings) on 16 vCPUs (Intel Xeon), summing to 20 min.", "r²SCAN relaxation, 2 runs (spin-polarised): 65 s (16 atoms, 160 k-points, 6 steps) and 6.8 min (32 atoms, 180 k-points, 8 steps) on 16 vCPUs (Intel Xeon).", "r²SCAN single point (32 atoms, 80 k-points, spin-polarised, light settings): 4.4 min on 16 vCPUs (Intel Xeon).", "r²SCAN single point with band energies (32 atoms, 180 k-points, bands at 118 k-points, spin-polarised): 5.5 min on 16 vCPUs (Intel Xeon).", "Together these used 10 vCPU-hours."]}}